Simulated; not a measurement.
{"formula": "Y2Ni4CuGa3", "space_group": "P-4m2", "property": "electric field gradients and quadrupole couplings", "method": {"name": "r²SCAN", "program": "our DFT code", "known_error": "In our tests on 74 crystals, 83 quadrupole couplings of various elements lay typically 10% from the measured ones, and within 25% four times in five, though small ones can be far off."}, "notes": ["The gradients are for atoms at rest. Vzz is the tensor's principal value of largest size. A coupling is the size of eQVzz/h, for the isotope's tabulated quadrupole moment Q (Stone, IAEA, INDC(NDS)-0833, 2021). A site's number counts its element's sites in the structure's order."], "caution": "Some of these results are doubtful; see the notes after them.", "values": {"sites": {"Y": {"Vzz_1e21_V_per_m2": 3.23, "asymmetry": 0.17}, "Ni1": {"Vzz_1e21_V_per_m2": -1.41, "asymmetry": 0.0, "isotope": "61Ni", "quadrupole_coupling_size_MHz": 5.51, "highest_NQR_line_MHz": 2.76}, "Ni2": {"Vzz_1e21_V_per_m2": -1.29, "asymmetry": 0.0, "isotope": "61Ni", "quadrupole_coupling_size_MHz": 5.04, "highest_NQR_line_MHz": 2.52}, "Ni3": {"Vzz_1e21_V_per_m2": -1.61, "asymmetry": 0.66, "isotope": "61Ni", "quadrupole_coupling_size_MHz": 6.3, "highest_NQR_line_MHz": 3.37}, "Cu": {"Vzz_1e21_V_per_m2": -1.48, "asymmetry": 0.0, "Vzz_axis": "along c", "isotope": "63Cu", "quadrupole_coupling_size_MHz": 7.9, "highest_NQR_line_MHz": 3.95}, "Ga1": {"Vzz_1e21_V_per_m2": -4.84, "asymmetry": 0.0, "isotope": "69Ga", "quadrupole_coupling_size_MHz": 20.0, "highest_NQR_line_MHz": 10.0}, "Ga2": {"Vzz_1e21_V_per_m2": -3.78, "asymmetry": 0.04, "isotope": "69Ga", "quadrupole_coupling_size_MHz": 15.6, "highest_NQR_line_MHz": 7.81}}}, "structure": {"cell": {"a": 3.867, "c": 10.462}, "sites": [["Y", "2g", 0, 0.5, 0.2586], ["Ni", "1a", 0, 0, 0], ["Ni", "1b", 0.5, 0.5, 0], ["Ni", "2g", 0, 0.5, 0.6397], ["Cu", "1c", 0.5, 0.5, 0.5], ["Ga", "1d", 0, 0, 0.5], ["Ga", "2g", 0, 0.5, 0.868]], "relaxed_in": "r²SCAN", "starting_structure": "a calculated one from the Alexandria database"}, "ground_state": {"method": "r²SCAN", "program": "our DFT code", "energy_above_hull_meV_per_atom": 43, "magnetic_order": "none"}, "notes_on_the_results": {"notes": ["By Löwdin's projections, Cu's d orbitals hold 9.71 electrons, and dxy + dx²−y² − (dxz + dyz)/2 − dz² is −0.02, with z along the axis of Vzz. These counts move charge from anions to cations, so they compare only between sites with like neighbours, and to about 0.03 electron. A positive imbalance makes Vzz more positive, but uneven p orbitals, which aren't counted, often outweigh it.", "The gradient at Ni1, Ni2 and Ni3 is less sure than the known error says. In our repeats of gradients over 0.3 × 10²¹ V/m² that passed our other checks, our DFT code's and VASP's sizes differed by over a quarter at 17 of 48 sites of Ni and 12 of 44 of Ir, against 4% of all others.", "At Y, Ni1, Ni2, Ni3, Ga1 and Ga2, a coarser mesh of k-points may change the gradient by up to a quarter, or by 0.04 × 10²¹ V/m² where it is small."]}, "run_times": {"this_property": ["Our DFT code, r²SCAN single point with electric field gradients (10 atoms, 2,560 k-points): 59 s on 16 vCPUs (Intel Xeon).", "Our DFT code, r²SCAN single point with electric field gradients (10 atoms, 1,152 k-points): 80 s on 4 vCPUs (AMD EPYC).", "Our DFT code, r²SCAN single point (10 atoms, 588 k-points): 61 s on 4 vCPUs (AMD EPYC).", "Together these used 25 vCPU-minutes."]}}